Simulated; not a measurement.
{"formula": "La2Rh3Ge5", "space_group": "Ibam", "property": "electric field gradients and quadrupole couplings", "method": {"name": "r²SCAN", "program": "dft", "known_error": "In our tests on 74 crystals, none a known magnet or with a U, 83 quadrupole couplings lay typically 10% from the measured ones, but small ones can be far off, and in four salts with nearly degenerate d orbitals Fe's Mössbauer splittings were mostly 1.6 to 3 times too large."}, "notes": ["The gradients are for atoms at rest. Vzz is the tensor's principal value of largest size. A coupling is the size of eQVzz/h, for the isotope's tabulated quadrupole moment Q (Stone, IAEA, INDC(NDS)-0833, 2021). A site's number counts its element's sites in the structure's order.", "The gradients are those of the magnetic state, whose order, uneven filling of the orbitals or slight distortion can give a site a gradient or an asymmetry that the structure's symmetry forbids. Where it makes a site's atoms differ, the largest is given. An NQR line leaves out the hyperfine field of that order, which would split it."], "caution": "The crystal's structure or ground state is in some doubt; see the notes after the results.", "values": {"sites": {"La": {"Vzz_1e21_V_per_m2": -2.34, "asymmetry": 0.6, "Vzz_axis": "towards a neighbouring Rh", "isotope": "139La", "quadrupole_coupling_size_MHz": 11.7, "highest_NQR_line_MHz": 2.4}, "Rh1": {"Vzz_1e21_V_per_m2": -4.14, "asymmetry": 0.27}, "Rh2": {"Vzz_1e21_V_per_m2": -3.01, "asymmetry": 0.69}, "Ge1": {"Vzz_1e21_V_per_m2": 7.16, "asymmetry": 0.18, "isotope": "73Ge", "quadrupole_coupling_size_MHz": 34.0, "highest_NQR_line_MHz": 5.64}, "Ge2": {"Vzz_1e21_V_per_m2": -8.86, "asymmetry": 0.77, "isotope": "73Ge", "quadrupole_coupling_size_MHz": 42.0, "highest_NQR_line_MHz": 6.65}, "Ge3": {"Vzz_1e21_V_per_m2": -10.1, "asymmetry": 0.08, "isotope": "73Ge", "quadrupole_coupling_size_MHz": 47.7, "highest_NQR_line_MHz": 7.94}}}, "structure": {"cell": {"a": 10.168, "b": 12.175, "c": 6.093}, "sites": [["La", "8j", 0.232, 0.3679, 0], ["Rh", "4a", 0, 0, 0.25], ["Rh", "8j", 0.1084, 0.6397, 0], ["Ge", "4b", 0.5, 0, 0.25], ["Ge", "8g", 0, 0.2259, 0.25], ["Ge", "8j", 0.1553, 0.1012, 0]], "relaxed_in": "r²SCAN", "starting_structure": "a calculated one from the Open Quantum Materials Database"}, "ground_state": {"method": "r²SCAN", "program": "dft", "energy_above_hull_meV_per_atom": 0, "magnetic_order": "antiferromagnetic", "kind_of_order_is_decided_in_this_method": false}, "notes_on_the_results": {"notes": ["At Rh1, Rh2, Ge1, Ge2 and Ge3, a coarser mesh of k-points may change the gradient by up to a quarter, or by 0.04 × 10²¹ V/m² where it is small.", "The remaining notes are on the crystal's structure and ground state.", "The crystal's relaxation began in space group C2/c with 20 atoms in the primitive cell, and ended within 0.03 Å of the higher symmetry of space group Ibam.", "The magnetic order is undecided, since the lowest states are too close to rank with confidence. DFT often gives a metal weak moments that the real one lacks, so this one's may not be real."]}, "run_times": {"this_property": ["r²SCAN single point with electric field gradients, 2 runs (40 atoms, spin-polarised): 7.3 min (80 k-points) and 51 min (162 k-points) on 16 vCPUs."]}}